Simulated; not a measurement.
{"formula": "Np2O5", "space_group": "P2/c", "property": "magnetic ordering temperature, exchange couplings and magnons", "method": {"name": "r²SCAN+U (U = 1 eV on Np) fit to collinear orders' energies, with a classical Monte Carlo", "program": "The DFT code and UppASD 6.0.2", "known_error": "Our tests had too few crystals with such spins to give its error."}, "notes": ["These values belong to the calculated collinear order, which may well not be the real one, and another order would have others.", "The couplings are from the energies of collinear orders, with the relaxed crystal held. 59 runs were made, in cells of up to 56 atoms. The k-meshes have 12 to 24 points.", "The Curie–Weiss temperature is much rougher than an ordering temperature, and can have the wrong sign where couplings compete.", "With the same couplings, quantum spins S would have mean-field and Curie–Weiss temperatures (S + 1)/S times as large as these classical ones.", "With a U the couplings and magnons may still be too strong. Classical spins order too low, which can hide that in the temperature.", "An element's sites are numbered as they come in the structure.", "The remaining notes are on the crystal's structure and ground state.", "The ground state's moments on neptunium are the spins alone, without the orbital moments that spin–orbit coupling brings. The real moments on neptunium, and their order, may be quite different, or they may vanish.", "With spin–orbit coupling a gap in r²SCAN+U is usually too narrow, so it needn't be nearer the real one than the gap without.", "r²SCAN+U can choose the wrong magnetic order, or give one to a crystal that really has none."], "caution": "Some of these results are doubtful; see the notes after them.", "values": {"curie_temperature_K": null}, "structure": {"cell": {"a": 8.179, "b": 6.624, "c": 9.361, "beta": 116.16}, "sites": [["Np", "2e", 0, 0.2086, 0.25], ["Np", "2f", 0.5, 0.2915, 0.25], ["Np", "4g", 0.2498, 0.2499, 0.7498], ["O", "2e", 0, 0.8502, 0.25], ["O", "2f", 0.5, 0.6505, 0.25], ["O", "4g", 0.1113, 0.2136, 0.4723], ["O", "4g", 0.2078, 0.4565, 0.2406], ["O", "4g", 0.2922, 0.0439, 0.259], ["O", "4g", 0.3832, 0.2861, 0.0277]], "relaxed_in": "r²SCAN+U (U = 1 eV on Np)", "starting_structure": "a measured one from the Crystallography Open Database"}, "ground_state": {"method": "r²SCAN+U", "program": "dft", "energy_above_hull_meV_per_atom": 0, "magnetic_order": "ferromagnetic", "kind_of_order_is_decided_in_this_method": false}, "notes_on_the_results": {"notes": ["The fit is too poor for any of the figures below to be given as a value. Such a misfit comes from couplings of more than two spins, from orbitals that are filled differently in different orders, or from longer couplings than could be fitted.", "They are fitted to E = −Σ J e·e over pairs of unit vectors, so a positive J favours parallel spins. There are 8 couplings, out to 4.2 Å, which take in those of longer bonds. Of the couplings, 1 is too small to tell from none, and taken as none. The fit has no separate term for one bond within that reach, at 4.21 Å, so its coupling is either missing or taken in by others. The fit misses the energies by 1.0 meV per spin, where those energies span 9.7 meV per spin. The spins are Np1 2.0, Np2 2.0 and Np3 2.0 μB, by the orders' net moments. Spin–orbit coupling is left out, and the functional describes the f moments of Np badly, so what follows may be far from the truth.", "The chief couplings in meV, each with the first atom's number of such neighbours: Np1–Np3 +1.30 (2 at 3.66 Å), +1.21 (2 at 4.13 Å), +1.85 (2 at 4.21 Å); Np2–Np3 +1.54 (2 at 3.66 Å), +1.61 (2 at 4.13 Å); Np3–Np3 −2.83 (1 at 4.09 Å); Np1–Np2 −1.01 (2 at 4.13 Å).", "All of one atom's couplings add up to: Np1 +6.70, Np2 +4.27, Np3 +4.68 meV.", "Cooled in UppASD, the model ends in a spiral with a period of about 16 Å, 0.84 meV per spin below this order. That gain is 24.9% of the cooled state's energy. In that state the Np3–Np3 pairs at 4.09 Å that are parallel in this order have a mean cosine of −0.85, and the Np1–Np2 pairs at 4.13 Å that are parallel in this order have a mean cosine of 0.00. The gain is under twice what the fit misses its own energies by, so it doesn't show which state is really lower.", "In a classical Monte Carlo (UppASD) the cooled state orders at 14 K, against 27 K in mean field. That state isn't the collinear order that was calculated. The Curie–Weiss temperature is +20 K for these classical spins.", "The remaining notes are on the crystal's structure and ground state.", "The crystal's structure is within 0.1 Å of space group C2/c.", "The magnetic order is undecided, since the lowest states are too close to rank with confidence."]}, "run_times": {"this_property": ["r²SCAN+U single point, 59 runs (spin-polarised): from 43 s (28 atoms, 24 k-points) to 77 min (56 atoms, 12 k-points) on 16 vCPUs (AMD EPYC), summing to 17 h.", "r²SCAN+U single point, stopped by an error (56 atoms, 12 k-points, spin-polarised): 1.7 h on 16 vCPUs (AMD EPYC).", "UppASD, classical Heisenberg Monte Carlo temperature scan with the model's ground state (8 spins and 26 couplings per cell, supercells of some thousands of spins): 45 s on 16 vCPUs (AMD EPYC).", "Together these used 304 vCPU-hours."]}}